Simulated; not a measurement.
{"formula": "CaB3O3(OH)5·4H2O", "space_group": "P2_1/c", "property": "the elastic constants, and the bulk, shear and Young's moduli, in a hybrid", "method": {"name": "small strains in a hybrid, starting from the crystal as relaxed in r²SCANh", "program": "dft", "run_in": "r²SCANh", "as_run": ["The DFT code strained the relaxed crystal in r²SCANh. Its stresses are corrected for a coarse k-mesh by runs of r²SCAN."], "in_general": "The crystal is strained slightly along each independent direction, in the hybrid that relaxed it and its own magnetic order. Each cell's atoms are relaxed on a coarse k-mesh, and r²SCAN's change of stress on a fine one corrects for that, except in a magnetic or correlated insulator, or where a strain nearly closes r²SCAN's gap. The moduli are Hill's means at 0 K. The DFT code relaxes the crystal and each strained cell's atoms, and gives the stresses. Our own scripts combine them and fit the constants."}, "notes": ["The DFT code strained the relaxed crystal in r²SCANh. Its stresses are corrected for a coarse k-mesh by runs of r²SCAN."], "values": {"bulk_modulus_in_GPa": 30, "shear_modulus_in_GPa": 13, "Young's_modulus_in_GPa": 35}, "structure": {"cell": {"a": 8.314, "b": 12.028, "c": 10.556, "beta": 114.05}, "sites": [["Ca", "4e", 0.1543, 0.1321, 0.0325], ["H", "4e", 0.0185, 0.7053, 0.7844], ["H", "4e", 0.1893, 0.7398, 0.0169], ["H", "4e", 0.2244, -0.0287, 0.4495], ["H", "4e", 0.1715, 0.1191, 0.5885], ["H", "4e", 0.2984, 0.0909, 0.3219], ["H", "4e", 0.3321, 0.5978, 0.64], ["H", "4e", 0.3349, 0.6105, 0.83], ["H", "4e", 0.3552, 0.163, 0.6022], ["H", "4e", 0.3928, 0.0964, 0.8947], ["H", "4e", 0.3523, 0.7357, 0.8069], ["H", "4e", 0.3521, 0.2166, 0.3344], ["H", "4e", 0.4282, 0.6192, 0.1688], ["H", "4e", 0.4879, 0.6474, 0.4692], ["B", "4e", 0.0175, 0.5364, 0.758], ["B", "4e", 0.1772, 0.6025, 0.4302], ["B", "4e", 0.2222, 0.5693, 0.2125], ["O", "4e", -0.0124, 0.6517, 0.7099], ["O", "4e", 0.0252, 0.5308, 0.3659], ["O", "4e", 0.0937, 0.008, 0.6677], ["O", "4e", 0.1064, 0.7091, 0.453], ["O", "4e", 0.2037, 0.5187, 0.8531], ["O", "4e", 0.229, 0.1771, 0.5579], ["O", "4e", 0.2728, 0.6209, 0.3382], ["O", "4e", 0.3052, 0.594, 0.1261], ["O", "4e", 0.2979, 0.5503, 0.5588], ["O", "4e", 0.3499, 0.1492, 0.2828], ["O", "4e", 0.3965, 0.1574, 0.9547], ["O", "4e", 0.4075, 0.665, 0.8058]], "relaxed_in": "r²SCANh", "starting_structure": "one from the Crystallography Open Database (Clark, Acta Crystallographica, 1959, doi:10.1107/S0365110X59000457), to which we added H by geometry"}, "notes_on_the_results": {"notes": ["Elastic constants in GPa (atoms relaxed under strains of about 1%, x along a and y in the plane of a and b): C₁₁ = 56.0, C₁₂ = 15.1, C₁₃ = 20.5, C₂₂ = 46.3, C₂₃ = 22.5, C₃₃ = 50.6, C₄₄ = 19.5, C₅₅ = 9.5, C₆₆ = 13.6, C₁₅ = 1.1, C₂₅ = 0.6, C₃₅ = −7.9, C₄₆ = −2.3.", "A polycrystal, by Hill's mean: bulk modulus 29.6 GPa, shear modulus 13.5 GPa, Young's modulus 35.1 GPa, Poisson's ratio 0.30.", "Held at r²SCANh's lattice and not its own, and with its atoms relaxed, r²SCAN gives a bulk modulus of 30.2 GPa and a shear modulus of 13.8 GPa."]}, "run_times": {"this_calculation": ["r²SCAN relaxation in a fixed cell for the elastic constants, 9 runs (116 atoms, 20 k-points): from 54 s (8 steps) to 3.3 min (9 steps) on 16 vCPUs, summing to 16 min.", "r²SCANh relaxation in a fixed cell for the elastic constants, 8 runs (116 atoms, 3 k-points): from 33 s (5 steps) to 1.8 min (6 steps) on 16 vCPUs, summing to 8.4 min.", "r²SCAN single point for the elastic constants, 4 runs (116 atoms, 3 k-points): 15 s each on 4 vCPUs (AMD EPYC), summing to 60 s.", "r²SCAN single point for the elastic constants, 12 runs (116 atoms): from 5 s (3 k-points) to 51 s (20 k-points) on 16 vCPUs, summing to 4.3 min.", "Together these used 7.8 vCPU-hours."]}}